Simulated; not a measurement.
{"formula": "Hf2Mn5AlB2", "space_group": "P4/mbm", "property": "a calculation that gave no result", "of": {"calculation": "magnetocrystalline anisotropy", "settings": {"functional": "r2SCAN", "self-consistent": false}}, "method": {"name": "magnetocrystalline anisotropy, for the crystal as relaxed in r²SCAN", "program": "dft"}, "notes": ["The remaining notes are on the crystal's structure and ground state.", "r²SCAN can give a metal moments that are too large, or that the real one lacks, and can choose the wrong order."], "structure": {"cell": {"a": 8.859, "c": 3.187}, "sites": [["Hf", "4g", 0.172, 0.672, 0], ["Mn", "2c", 0, 0.5, 0.5], ["Mn", "8j", 0.0686, 0.2218, 0.5], ["Al", "2a", 0, 0, 0], ["B", "4g", 0.3816, 0.8816, 0]], "relaxed_in": "r²SCAN", "starting_structure": "a calculated one from the Alexandria database"}, "ground_state": {"method": "r²SCAN", "program": "dft", "energy_above_hull_meV_per_atom": 80, "magnetic_order": "ferromagnetic"}, "notes_on_the_results": {"notes": ["The anisotropy is not settled, since spin–orbit coupling cants the spins or mixes the levels too strongly for second variation to hold. Second variation gives K = 4345.21 MJ/m³, which isn't given as a value. Spin–orbit coupling is added to the collinear state by second variation. In r²SCAN the spin moments within atomic spheres are Hf −0.26, Mn1 0.43, Mn2 2.43, Al −0.08, B −0.18 μB. The net spin moment gives μ₀M = 0.85 T. The magnetic atoms are taken to be those of Mn2. The finest k-mesh has 1,296 points, with 141 empty bands and a smearing of 0.1 eV."]}, "run_times": {"this_calculation": ["r²SCAN single point with force-theorem magnetic anisotropy, 2 runs (20 atoms, 162 k-points, spin-polarised): 1.7 min and 4.8 min (1,296-point k-mesh for the non-self-consistent bands) on 16 vCPUs (Intel Xeon).", "pymatgen, Ewald sums of magnetic dipoles: 1 s on 4 vCPUs (AMD EPYC).", "Together these used 1.8 vCPU-hours."]}}